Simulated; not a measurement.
{"formula": "YAl3(BO3)4", "space_group": "R32", "property": "point defect", "of": {"defect": "Y vacancy"}, "method": {"name": "r²SCAN supercell at one k-point, searched from several starting structures in PBEsol, corrected for its size, and set against HSE06's band edges", "program": "VASP 6.6.1, with our DFT code for the band edges and the permittivity, and pydefect 0.10.1 for the correction", "known_error": "This sort of defect wasn't checked systematically, but donors' levels deeper than 0.1 eV were 0.4 eV from measured ones on average, and anion vacancies' 0.6 eV; formation energies were 0.5 eV off for Schottky and Frenkel pairs, nearly all in halides, and a like calculation of neutral oxygen vacancies was 0.8 eV off."}, "notes": ["Charges from +3 to −3 were calculated, in a supercell of 120 atoms whose images lie 11.0 Å apart. There, at one mean-value k-point, away from Γ, VASP relaxed 47 defect structures with PBEsol, and then, with r²SCAN, the best at each charge that the defect held. A relaxation stops, often at its first step in the second functional, once it is predicted to gain under 4 meV more in the first or 8 meV in the second, and that gain is counted. One that runs out of steps may have up to 50 meV left. The size correction (after Kumagai and Oba) uses a static permittivity of 9.8 to 10.9 by axis.", "Each charge's spin was chosen at a k-point that splits degenerate levels, and in PBEsol unless another came close there, so a higher one may be the true one. Only the nearest neighbours are listed, so longer bonds may be left out.", "The remaining notes are on the crystal's structure and ground state.", "The gap in r²SCAN is typically 20 to 30% too narrow, by our tests."], "caution": "Some of these results are doubtful; see the notes after them.", "structure": {"cell": {"a": 9.286, "c": 7.225}, "sites": [["Y", "3a", 0, 0, 0], ["Al", "9d", 0.4442, 0, 0], ["B", "3b", 0, 0, 0.5], ["B", "9e", 0.557, 0, 0.5], ["O", "9e", 0.1488, 0, 0.5], ["O", "9e", 0.4087, 0, 0.5], ["O", "18f", 0.0331, 0.816, 0.1881]], "relaxed_in": "r²SCAN", "starting_structure": "a calculated one from the Materials Project"}, "values": {"stable_charges": null, "transition_levels": null, "formation_energy_with_fermi_level_at_valence_band_top_eV": null, "formation_energy_with_fermi_level_in_mid_gap_eV": null}, "ground_state": {"method": "r²SCAN", "program": "our DFT code", "energy_above_hull_meV_per_atom": 0, "magnetic_order": "none"}, "notes_on_the_results": {"notes": ["The band edges are HSE06's, by our DFT code, 7.4 eV apart. Aligned by the mean electrostatic potential, HSE06's valence-band top lies 0.94 eV below r²SCAN's, and its conduction-band bottom 0.32 eV above r²SCAN's, whose gap is 6.11 eV with the supercell's settings. Unless it is said below, a deep level stays put while those edges move, so its depth changes by that edge's shift.", "The defect's levels aren't settled, since at a charge of +2, +1 and −2 a run didn't finish or didn't settle.", "The study goes on without counting those runs of the defect, so none of the numbers below is settled. As the Fermi level rises through the gap, the defect's charge goes from +1 to −2, then −3. (+1/−2) isn't settled: it comes out 1.42 eV above the valence-band top and 5.95 eV below the conduction-band bottom, but would move towards the trapped hole's level by as much as that one is too deep, divided by its change of charge. The crossing (+1/−3) doesn't depend on that, and lies 1.77 eV above the valence-band top. (−2/−3) lies 2.80 eV above the valence-band top and 4.57 eV below the conduction-band bottom: its hole traps itself on a single O (one with 1 Al and 1 B neighbours). That comes from the closed shell's own orbital, counted from the band edge, which avoids the self-interaction that spreads such a carrier. This level moves with that edge, so HSE06's shift is no part of its depth.", "At a charge of −3, its 6 nearest O (at first 2.32 Å away) move about 0.15 Å outwards. At a charge of +1, with two unpaired electrons and 74% of the atoms' spin on two O, one O atom nearby moves 2.2 Å, into the empty site, and then has 1 O at 1.28 Å. At a charge of −2 the defect has the trapped hole. 78% of its orbital is on one O, with 10% on another O nearby. The first O's bond to B, of 1.32 Å, lengthens by 0.06 Å, and its bond to Al, of 1.77 Å, lengthens by 0.14 Å.", "Formation energy, not settled: 0.45 eV with the Fermi level in mid-gap (4.44 eV at the valence-band top and −10.60 eV at the conduction-band bottom), under the conditions of growth that favour the defect most, with a chemical potential, counted from the element at 0 K, of −9.19 eV for Y, in equilibrium with O₂ gas at 1000 K and 1 bar, solid Al₈O₅(BO₄)(BO₃)₃ and solid Al₄B₆O₁₅ from the Materials Project. Under the conditions that favour it least, it costs 5.44 eV more. Where the energy is below zero, the defect would form until it had moved the Fermi level.", "At a charge of −2 the defect can capture an electron from the conduction-band bottom, which frees 4.57 eV. Its luminescence isn't settled, since its levels aren't, so these numbers are only for information. The atoms then move, by 1.6 amu^½ Å in mass-weighted distance, and give 1.26 eV to phonons, so the emission peaks at 3.31 eV. Of that relaxation, 0.35 eV is the correction for the cell's size, mostly for the ions' polarisation beyond it. The motion and its forces are only those within the cell. By the forces that set off that motion, the phonons' mean energy is 110 meV, and so the Huang–Rhys factor is 12. That makes the band 0.87 eV wide at half its height in the cold, and 0.89 eV at 300 K. The two states' parabolas cross 2.2 eV up, which is the classical barrier to capture without light. Any error in HSE06's gap passes into these energies.", "At a charge of +3, +2, +1 and −2 at least one starting structure didn't settle, or rearranged the whole cell, and is left out. At a charge of −1 or above, the vacancy's holes can bond the anions around it in many ways. So further starting structures brought those anions together, or moved one towards the empty site. The most promising new structures, if any, were also relaxed in r²SCAN, and count where it finds them clearly lower. A still lower one isn't ruled out.", "These further numbers aren't settled. A state at a charge of +2 isn't counted, since this method can't put a further, loosely held hole on the same footing as the trapped first one. If it is counted, then by r²SCAN's own states, at +3, +2, +1, 0, −1, −2 and −3, without the trapped one, (+2/+1) lies 0.43 eV above the valence-band top."]}, "run_times": {"this_property": ["Our DFT code, r²SCAN single point (20 atoms, 4×4×4 k-mesh): 9 s on 4 vCPUs (AMD EPYC).", "Our DFT code, HSE06 single point with band energies (20 atoms, 28 k-points, bands at 4 k-points): 42 s on 16 vCPUs (AMD EPYC).", "Our DFT code, r²SCAN single point with band energies (20 atoms, 100 k-points, bands at 4 k-points): 10 s on 4 vCPUs (AMD EPYC).", "Our DFT code, r²SCAN DFPT Γ-point phonons, permittivity and Born charges with their ground state (20 atoms, 4×4×4 k-mesh, further k-points of its own for the field's response): 20 s on 16 vCPUs (AMD EPYC).", "pydefect, finite-size charge corrections, 59 runs: 2 to 4 s each on 4 vCPUs, summing to 2.6 min.", "Its runs, timed or not, include those on the perfect crystal, and any on an element, but not those behind its hull of competing phases."]}}